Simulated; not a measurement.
{"formula": "LaY2Bi3", "space_group": "P-3m1", "property": "electric field gradients and quadrupole couplings", "method": {"name": "r²SCAN+rVV10", "program": "dft", "known_error": "In our tests on 74 crystals, 83 quadrupole couplings of various elements lay typically 10% from the measured ones, and within 25% four times in five, though small ones can be far off."}, "notes": ["The gradients are for atoms at rest. Vzz is the tensor's principal value of largest size. A coupling is the size of eQVzz/h, for the isotope's tabulated quadrupole moment Q (Stone, IAEA, INDC(NDS)-0833, 2021, and for Bi arXiv:2503.19488). A site's number counts its element's sites in the structure's order. The gradients are calculated with harder PAW data than usual, which can change the gradients at elements other than Bi by about a tenth.", "Spin–orbit coupling is left out, which can move the gradients at and beside Bi. In our tests it moved some heavy elements' by next to nothing, and Bi's in Bi₂Se₃ by over half."], "caution": "Some of these results are doubtful; see the notes after them.", "structure": {"cell": {"a": 4.53, "c": 11.085}, "sites": [["La", "1a", 0, 0, 0], ["Y", "2d", "1/3", "2/3", 0.339], ["Bi", "1b", 0, 0, 0.5], ["Bi", "2d", "1/3", "2/3", 0.822]], "relaxed_in": "r²SCAN+rVV10", "starting_structure": "a calculated one from the Open Quantum Materials Database"}, "values": {"sites": {"La": {"Vzz_1e21_V_per_m2": 0.41, "asymmetry": 0.0, "isotope": "139La", "quadrupole_coupling_size_MHz": 2.06, "highest_NQR_line_MHz": 0.442}, "Y": {"Vzz_1e21_V_per_m2": -0.04, "asymmetry": 0.0}, "Bi1": {"Vzz_1e21_V_per_m2": -0.21, "asymmetry": 0.0, "Vzz_axis": "along c", "isotope": "209Bi", "quadrupole_coupling_size_MHz": 2.13, "highest_NQR_line_MHz": 0.355}, "Bi2": {"Vzz_1e21_V_per_m2": 0.04}}}, "ground_state": {"method": "r²SCAN+rVV10", "program": "dft", "energy_above_hull_meV_per_atom": 6, "magnetic_order": "none"}, "notes_on_the_results": {"notes": ["At Bi1, a coarser mesh of k-points changes the gradient by 19%.", "At Bi2, a coarser mesh of k-points changes the gradient by 102%.", "By Löwdin's projections, Bi1's p orbital along the axis of Vzz holds 1.33 electrons, and the two across it 1.33 each on average; Bi2's p orbital along the axis of Vzz holds 1.30 electrons, and the two across it 1.31 each on average. These counts move charge from anions to cations, so they compare only between sites with like neighbours, and to about 0.03 electron. In our tests an imbalance of under 0.2 electron followed the gradient poorly.", "At La and Y, a coarser mesh of k-points may change the gradient by up to a quarter, or by 0.04 × 10²¹ V/m² where it is small.", "At Bi2 the asymmetry comes out as 0.00, with Vzz along c, and 209Bi's coupling and highest NQR line as 0.4 and 0.067 MHz. Only Vzz is given as a value, and it shows only that the gradient is near zero, since in a metal so small a one may be mostly the k-mesh's noise.", "The remaining notes are on the crystal's structure and ground state.", "Spin–orbit coupling takes the ground state's density of states at the Fermi level from 0.11 to 0.16 per eV per atom."]}, "run_times": {"this_property": ["r²SCAN+rVV10 single point with electric field gradients, 2 runs (6 atoms, 800 eV cutoff): 16 s (1,125 k-points) and 36 s (1,944 k-points) on 16 vCPUs (AMD EPYC).", "r²SCAN+rVV10 single point (6 atoms, 605 k-points): 20 s on 4 vCPUs (AMD EPYC).", "Together these used 15 vCPU-minutes."]}}